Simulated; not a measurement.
{"formula": "In7AlSb8", "space_group": "F-43m", "property": "effective masses", "method": {"name": "r²SCAN+rVV10 without spin–orbit coupling or phonons, as the bare bands' conductivity masses, averaged over each edge's carriers at 300 K", "program": "The DFT code and BoltzTraP2 26.3.1"}, "notes": ["The distance to the next band is the least at one k-point, among the states within 0.1 eV of the edge.", "A density-of-states mass gives the effective density of states at 300 K, and can lie under the conductivity mass where a band isn't parabolic.", "Spin–orbit coupling on its heavy atoms can change the masses markedly.", "Spin–orbit coupling splits a degenerate valence top, and in our tests on nine cubic crystals made the holes' density-of-states mass 1.8 times lighter.", "The calculated cell is nearly 8 copies of a smaller one. That folds the bands, so the next band can be the same one, brought from another wavevector.", "The remaining notes are on the crystal's structure and ground state.", "The ground state's two gaps alone don't show whether spin–orbit coupling has inverted the bands.", "With spin–orbit coupling a gap in r²SCAN+rVV10 is usually too narrow, unless the bands are inverted, so it needn't be nearer the real one than the gap without."], "caution": "Some of these results are doubtful; see the notes after them.", "values": {"electron_mass_mₑ": 0.03, "electron_density_of_states_mass_mₑ": 0.026, "effective_density_of_conduction_states_at_300_K_per_cm3": 1e+17, "distance_to_the_next_conduction_band_eV": 0.43, "hole_mass_mₑ": 0.34, "hole_density_of_states_mass_mₑ": 1.2, "effective_density_of_valence_states_at_300_K_per_cm3": 3.4e+19, "distance_to_the_next_valence_band_eV": 0.0}, "structure": {"cell": {"a": 12.947}, "sites": [["In", "4a", 0, 0, 0], ["In", "24g", 0.0008, 0.25, 0.25], ["Al", "4b", 0.5, 0.5, 0.5], ["Sb", "16e", 0.3792, 0.3792, 0.3792], ["Sb", "16e", 0.875, 0.875, 0.875]], "relaxed_in": "r²SCAN+rVV10", "starting_structure": "an ordered model of a disordered alloy, made by putting other elements into a structure from the Materials Project or the Crystallography Open Database and relaxing it with the learned potential PET-OMat"}, "ground_state": {"method": "r²SCAN+rVV10", "program": "dft", "energy_above_hull_meV_per_atom": 5, "magnetic_order": "none"}, "notes_on_the_results": {"notes": ["Three bands meet at the valence top.", "The remaining notes are on the crystal's structure and ground state.", "In r²SCAN+rVV10, a gap as narrow as this crystal's is often half the real one, or less."], "on_the_method": {"known_error": "Spin–orbit coupling takes much of this crystal's gap, so these masses can be far off, which our tests don't cover."}}, "run_times": {"this_property": ["r²SCAN+rVV10 single point with band energies (16 atoms, 4×4×4 k-mesh, bands at 10 k-points): 27 s on 4 vCPUs (AMD EPYC).", "r²SCAN+rVV10 single point with band energies, 5 runs (16 atoms, 4×4×4 k-mesh): from 24 s (bands at 53 k-points) to 54 s (bands at 213 k-points) on 16 vCPUs (AMD EPYC), summing to 3.5 min.", "BoltzTraP2, band interpolation and Boltzmann transport (16 atoms, 7 bands, 363 irreducible k-points): 5 s on 4 vCPUs (Intel Xeon).", "Together these used 57 vCPU-minutes."]}}